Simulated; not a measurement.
{"material": "amorphous SiO₂/largely crystalline HfO₂ with an oxide layer of 50% B and 50% Ca, at 10.9×10¹⁴ cations/cm²", "family": "thinner and thicker dipole layers between amorphous silica and largely crystalline hafnia", "design": {"dopant": "B", "codopant": "Ca", "share": 50, "cations": 12}, "added_cations_1e14_per_cm2": {"B": 5.44, "Ca": 5.44}, "method": "Learned potentials made this structure. NEP89 quenched the two films, and PET-MAD relaxed them, and then, with every mass set to 25 u, melted the middle of the stack at 5000 K, held it at 3200 K for 4.5 ps, cooled it to 1400 K in 9 ps and then to 100 K, and relaxed it. r²SCAN at 500 eV (PAW, Γ point, dipole correction) then relaxed it for up to 12 steps, towards 0.12 eV/Å. Atoms tagged 0 stayed where the potentials put them, and those tagged 2 moved as one body. The undoped stacks' and crystalline oxides' values were calculated beforehand in the DFT code, with the same PAW files. A threshold shift is the vacuum step of a blank, which is the same stack with a layer of HfO₂, less this stack's. The blank's layer has as many cations as this one. What HSE06 adds to the blank is taken from a blank with eight. No cell was tested for whether bonds still join the silica to the hafnia.", "check_against_measurements": "At this dose the method failed its check. With La, Al and Y, mean shifts from the blank were 0.37 V off, where predicting no shift gives 0.29, though the three came out in the measured order. From the stack with no layer, which wasn't the check's zero, they were 0.20 V off. The measured values were interpolated or scaled from other doses, and the other elements and quantities are unchecked at this one. No measured shift was compared for B. No measured shift was compared for Ca.", "limits": "There is no silicon channel, gate metal or fixed charge, and the layer was put at the interface by hand. The potentials have no explicit long-range electrostatics. PET-MAD's energies favour large dipoles more than r²SCAN's do, so it probably exaggerates differences between layers. The slab's free faces can set its gap. The melt's height is fixed by an assumed volume for each oxide, which the added thickness mostly repeats.", "note": "This is one small glass. Its step scatters from glass to glass by 0.6 to 1.2 V, depending on the layer, so only the mean of many is a prediction. A state's shares are as the DFT code divides it among the atoms, and another division would give other shares.", "zero_of_the_shifts": "The blank only adds HfO₂ to HfO₂, which should shift nothing, yet its vacuum step lies 0.41 ± 0.05 V from that of the stack with no layer, for an unknown cause. So the zero of these shifts is unsure by about that much, and those from the blank were mostly more negative than the measured ones.", "threshold_shift_of_all_cells_V": {"mean": -0.853, "standard_error": 0.074, "cells": 128, "mean_from_the_stack_with_no_layer": -0.443}, "r2SCAN": {"vacuum_step_hafnia_less_silica_eV": -1.744, "slab_gap_eV": 3.442, "highest_filled_state_shares": {"O": 0.94, "Si": 0.04, "Hf": 0.0, "B": 0.0, "Ca": 0.02}, "lowest_empty_state_shares": {"O": 0.39, "Si": 0.0, "Hf": 0.61, "B": 0.0, "Ca": 0.0}, "threshold_shift_V": -0.087, "largest_force_left_eV_per_angstrom": 0.112, "dopants": {"B": {"effective_coordination_number": 2.94, "oxygen_bond_angstrom": 1.372, "share_of_its_oxygens_on_Si": 0.14, "share_of_its_oxygens_on_Hf": 0.5}, "Ca": {"effective_coordination_number": 5.63, "oxygen_bond_angstrom": 2.405, "share_of_its_oxygens_on_Si": 0.53, "share_of_its_oxygens_on_Hf": 0.44}}, "Si_O_Si_bridges": 42, "oxygens_on_one_Si": 12, "O_O_bonds": 0}, "structure_from_the_learned_potentials": {"cell_angstrom": [10.5, 10.5, 30.0], "elements": "O Si O Si O O O Si Si Si Si O O O O O O O Si O O O O O O O O Si Si O O O Si Si Si Si O O O O O Si O Si Si O O Si O O O Si Si Si O O Si O O O O O O O O O O Si Si O O Si O O O Hf Hf O O O O Hf Hf O O Hf O O O Hf Hf O Hf O O O O O O Hf Hf Hf O Hf Hf O O O O O O O O O Hf Hf Hf O O O O Hf Hf O O O Hf O O Hf O Hf Hf O Hf O O O O Hf O O O O O B O O Ca O O B B B O Ca O B O O O O B Ca O Ca O O O Ca Ca", "tags": "000111001000100001110011001000101100001100001110000111111100111110111110122111221122221221111121112222111211111111122221222222111121212122122222111111111111111111111111111", "positions_angstrom": [[5.39, 8.342, 5.931], [2.246, 3.444, 6.015], [2.34, 6.485, 7.999], [2.03, 8.91, 11.589], [9.552, 5.082, 11.105], [5.79, 8.257, 13.164], [1.194, 2.421, 5.298], [0.856, 8.887, 6.514], [9.287, 4.885, 14.962], [4.861, 2.137, 6.63], [2.404, 6.354, 6.37], [0.125, 1.775, 7.623], [9.65, 9.217, 10.492], [1.341, 10.381, 6.076], [5.27, 7.155, 8.247], [6.27, 3.005, 6.642], [5.158, 4.375, 8.49], [3.803, 3.531, 10.519], [1.192, 1.509, 11.291], [5.161, 4.591, 15.339], [3.773, 2.955, 5.723], [7.704, 4.504, 8.526], [8.721, 7.344, 12.149], [3.706, 4.373, 13.092], [3.962, 6.274, 6.002], [1.108, 8.76, 8.111], [2.421, 8.199, 10.189], [6.443, 4.4, 7.495], [5.823, 9.786, 6.545], [7.312, 9.922, 5.956], [7.445, 0.123, 10.396], [1.628, 7.661, 5.775], [3.659, 4.402, 14.752], [6.494, 1.104, 11.245], [0.986, 2.712, 8.603], [5.941, 8.342, 9.103], [6.418, 5.698, 6.502], [5.719, 9.681, 8.174], [1.671, 10.491, 11.59], [0.782, 8.136, 12.236], [4.353, 1.982, 8.181], [0.433, 1.247, 6.119], [5.031, 0.62, 6.072], [8.786, 10.09, 6.509], [9.702, 8.64, 12.065], [5.254, 8.403, 10.555], [3.426, 8.941, 12.453], [1.553, 7.498, 9.013], [9.752, 8.802, 6.246], [9.444, 0.815, 5.657], [1.853, 4.984, 5.68], [2.882, 3.808, 11.8], [0.426, 5.096, 10.321], [4.996, 9.034, 11.991], [10.214, 1.932, 11.608], [2.286, 2.346, 12.269], [8.766, 5.75, 12.373], [5.978, 2.268, 10.184], [0.121, 3.906, 9.25], [8.699, 10.322, 8.124], [7.544, 8.241, 9.291], [7.842, 5.642, 15.064], [7.317, 1.929, 12.325], [0.444, 6.56, 9.67], [1.651, 1.832, 9.767], [2.088, 3.343, 7.614], [1.706, 4.794, 11.273], [8.397, 9.607, 9.554], [4.782, 3.046, 9.337], [9.005, 3.269, 14.944], [9.163, 7.968, 19.847], [5.295, 6.881, 6.645], [0.524, 2.003, 18.808], [7.758, 0.57, 24.698], [7.43, 9.32, 22.885], [4.741, 2.231, 20.559], [7.475, 0.779, 19.383], [0.902, 7.53, 21.066], [10.199, 0.575, 24.647], [4.901, 9.326, 22.689], [8.232, 5.6, 19.98], [6.447, 5.886, 16.399], [1.067, 4.07, 23.174], [2.507, 4.069, 24.7], [4.948, 7.575, 24.647], [8.904, 5.82, 24.274], [8.517, 2.762, 19.519], [7.758, 4.07, 24.702], [2.18, 2.32, 22.886], [10.196, 2.267, 20.564], [8.52, 9.477, 16.414], [2.248, 9.878, 15.541], [7.035, 4.143, 19.178], [6.542, 9.422, 19.144], [2.508, 0.569, 24.7], [9.05, 0.391, 20.517], [3.165, 0.295, 17.503], [1.032, 0.699, 21.072], [7.43, 2.322, 22.887], [3.652, 5.82, 24.275], [3.653, 9.319, 24.274], [6.317, 4.072, 23.175], [1.457, 3.284, 16.75], [10.205, 5.949, 20.462], [7.342, 7.45, 19.265], [2.18, 9.32, 22.885], [3.154, 2.747, 19.62], [7.775, 7.748, 17.23], [8.415, 0.469, 17.631], [0.482, 4.098, 21.062], [7.453, 4.229, 17.264], [5.75, 4.066, 20.867], [3.724, 0.354, 20.428], [1.103, 9.678, 18.96], [2.183, 0.905, 19.164], [1.066, 0.57, 23.174], [8.904, 2.321, 24.275], [10.199, 4.076, 24.644], [10.153, 2.327, 22.69], [6.01, 5.978, 18.53], [7.758, 7.57, 24.699], [1.068, 7.57, 23.172], [8.903, 9.32, 24.274], [2.508, 7.569, 24.698], [10.152, 9.329, 22.688], [10.151, 5.829, 22.688], [5.041, 9.348, 20.551], [0.4, 5.446, 18.739], [6.183, 0.599, 21.069], [1.514, 5.277, 17.112], [2.18, 5.819, 22.885], [0.0, 9.336, 20.492], [6.317, 7.57, 23.174], [10.364, 9.98, 15.838], [6.317, 0.57, 23.173], [3.87, 8.109, 19.455], [7.43, 5.819, 22.888], [10.199, 7.575, 24.645], [2.953, 6.304, 18.271], [3.653, 2.319, 24.276], [4.902, 2.326, 22.691], [4.948, 4.074, 24.646], [4.948, 0.572, 24.646], [4.901, 5.829, 22.69], [2.659, 5.425, 15.428], [1.899, 2.527, 15.739], [6.048, 2.224, 18.997], [1.11, 1.435, 15.3], [8.152, 3.482, 10.374], [3.061, 8.38, 17.168], [5.284, 0.172, 11.913], [2.878, 9.678, 16.809], [6.076, 0.279, 14.882], [3.277, 7.627, 18.304], [7.434, 4.885, 12.348], [9.52, 2.828, 17.219], [5.645, 1.503, 14.61], [1.042, 0.059, 15.595], [6.107, 7.576, 20.979], [7.38, 10.389, 15.123], [3.048, 2.829, 15.038], [9.857, 5.424, 13.554], [5.516, 8.414, 14.516], [4.331, 5.913, 20.367], [5.111, 9.733, 14.867], [9.194, 1.323, 13.5], [10.269, 5.312, 16.159], [9.338, 9.725, 13.132], [5.621, 7.455, 15.419], [3.574, 0.782, 13.867], [6.746, 3.501, 13.967]]}, "structure_after_r2SCAN": {"cell_angstrom": [10.5, 10.5, 30.0], "elements": "O Si O Si O O O Si Si Si Si O O O O O O O Si O O O O O O O O Si Si O O O Si Si Si Si O O O O O Si O Si Si O O Si O O O Si Si Si O O Si O O O O O O O O O O Si Si O O Si O O O Hf Hf O O O O Hf Hf O O Hf O O O Hf Hf O Hf O O O O O O Hf Hf Hf O Hf Hf O O O O O O O O O Hf Hf Hf O O O O Hf Hf O O O Hf O O Hf O Hf Hf O Hf O O O O Hf O O O O O B O O Ca O O B B B O Ca O B O O O O B Ca O Ca O O O Ca Ca", "tags": "000111001000100001110011001000101100001100001110000111111100111110111110122111221122221221111121112222111211111111122221222222111121212122122222111111111111111111111111111", "positions_angstrom": [[5.39, 8.342, 5.931], [2.246, 3.444, 6.015], [2.34, 6.485, 7.999], [1.924, 8.936, 11.61], [9.505, 5.116, 11.105], [5.677, 8.395, 13.183], [1.194, 2.421, 5.298], [0.856, 8.887, 6.514], [8.882, 5.007, 14.916], [4.861, 2.137, 6.63], [2.404, 6.354, 6.37], [0.125, 1.775, 7.623], [9.611, 9.323, 10.522], [1.341, 10.381, 6.076], [5.27, 7.155, 8.247], [6.27, 3.005, 6.642], [5.158, 4.375, 8.49], [3.752, 3.546, 10.517], [1.081, 1.531, 11.28], [4.781, 4.682, 15.366], [3.773, 2.955, 5.723], [7.704, 4.504, 8.526], [8.593, 7.43, 12.041], [3.537, 4.426, 13.091], [3.962, 6.274, 6.002], [1.108, 8.76, 8.111], [2.347, 8.21, 10.228], [6.443, 4.4, 7.495], [5.823, 9.786, 6.545], [7.312, 9.922, 5.956], [7.389, 0.176, 10.378], [1.628, 7.661, 5.775], [3.298, 4.481, 14.741], [6.408, 1.135, 11.22], [0.986, 2.712, 8.603], [5.941, 8.342, 9.103], [6.418, 5.698, 6.502], [5.719, 9.681, 8.174], [1.586, 10.532, 11.658], [0.67, 8.186, 12.268], [4.353, 1.982, 8.181], [0.433, 1.247, 6.119], [5.031, 0.62, 6.072], [8.786, 10.09, 6.509], [9.597, 8.71, 12.08], [5.213, 8.417, 10.543], [3.335, 8.975, 12.438], [1.553, 7.498, 9.013], [9.752, 8.802, 6.246], [9.444, 0.815, 5.657], [1.853, 4.984, 5.68], [2.782, 3.854, 11.76], [0.356, 5.137, 10.284], [4.898, 9.09, 11.951], [10.095, 1.943, 11.578], [2.148, 2.413, 12.235], [8.607, 5.835, 12.272], [5.938, 2.311, 10.167], [0.121, 3.906, 9.25], [8.699, 10.322, 8.124], [7.538, 8.263, 9.318], [7.42, 5.738, 14.972], [7.178, 1.97, 12.329], [0.383, 6.588, 9.612], [1.608, 1.809, 9.771], [2.088, 3.343, 7.614], [1.651, 4.872, 11.226], [8.36, 9.653, 9.561], [4.742, 3.065, 9.33], [8.609, 3.395, 14.878], [8.641, 8.124, 19.828], [5.295, 6.881, 6.645], [-0.012, 2.185, 18.764], [7.186, 0.751, 24.649], [6.858, 9.501, 22.835], [4.206, 2.405, 20.497], [6.939, 0.947, 19.326], [0.379, 7.711, 21.024], [9.627, 0.756, 24.598], [4.33, 9.507, 22.639], [7.732, 5.757, 19.911], [6.046, 6.002, 16.342], [0.496, 4.25, 23.124], [1.935, 4.249, 24.651], [4.377, 7.755, 24.597], [8.332, 6.001, 24.224], [7.979, 2.912, 19.478], [7.186, 4.25, 24.653], [1.609, 2.5, 22.836], [9.653, 2.434, 20.514], [8.113, 9.641, 16.359], [1.829, 10.052, 15.44], [6.524, 4.306, 19.127], [6.02, 9.582, 19.096], [1.936, 0.75, 24.65], [8.509, 0.552, 20.455], [2.618, 0.45, 17.454], [0.498, 0.873, 21.018], [6.858, 2.502, 22.837], [3.081, 6.0, 24.225], [3.082, 9.499, 24.224], [5.746, 4.252, 23.126], [1.024, 3.402, 16.691], [9.699, 6.128, 20.398], [6.839, 7.62, 19.204], [1.608, 9.501, 22.836], [2.616, 2.913, 19.57], [7.356, 7.93, 17.192], [7.881, 0.604, 17.577], [-0.079, 4.268, 21.01], [7.039, 4.368, 17.23], [5.218, 4.24, 20.813], [3.193, 0.518, 20.356], [0.547, 9.846, 18.901], [1.638, 1.069, 19.118], [0.495, 0.751, 23.125], [8.332, 2.501, 24.226], [9.627, 4.256, 24.594], [9.581, 2.508, 22.64], [5.538, 6.133, 18.449], [7.187, 7.75, 24.65], [0.496, 7.751, 23.122], [8.332, 9.5, 24.225], [1.936, 7.749, 24.648], [9.58, 9.51, 22.639], [9.58, 6.01, 22.639], [4.518, 9.52, 20.491], [0.004, 5.67, 18.709], [5.643, 0.774, 21.011], [1.075, 5.398, 17.054], [1.608, 5.999, 22.836], [-0.534, 9.504, 20.448], [5.746, 7.751, 23.124], [9.968, 10.168, 15.878], [5.745, 0.75, 23.124], [3.368, 8.287, 19.37], [6.859, 6.0, 22.838], [9.627, 7.756, 24.595], [2.537, 6.45, 18.164], [3.081, 2.5, 24.226], [4.331, 2.506, 22.642], [4.376, 4.255, 24.597], [4.377, 0.752, 24.596], [4.33, 6.009, 22.641], [2.248, 5.492, 15.364], [1.473, 2.667, 15.666], [5.514, 2.399, 18.937], [0.667, 1.597, 15.19], [8.116, 3.489, 10.371], [2.589, 8.535, 17.075], [5.166, 0.219, 11.82], [2.4, 9.834, 16.74], [5.742, 0.448, 14.77], [2.814, 7.783, 18.212], [7.286, 4.954, 12.19], [9.01, 2.962, 17.166], [5.272, 1.653, 14.478], [0.626, 0.233, 15.529], [5.572, 7.742, 20.92], [7.054, 10.573, 15.004], [2.653, 2.926, 15.002], [9.564, 5.56, 13.568], [5.23, 8.558, 14.488], [3.839, 6.105, 20.308], [4.803, 9.875, 14.811], [9.015, 1.415, 13.501], [9.808, 5.438, 16.161], [9.21, 9.772, 13.169], [5.219, 7.589, 15.387], [3.226, 0.845, 13.812], [6.374, 3.649, 13.808]]}, "run_times": ["melt and quench of 2 cells with the learned potential PET-MAD, 64 runs (171 atoms): 2,069 to 6,524 s each on 4 vCPUs (AMD EPYC, Intel Xeon).", "r²SCAN relaxation, 128 runs (171 atoms): 123 to 849 s each on 16 vCPUs (AMD EPYC, Intel Xeon).", "HSE06 single point, 4 runs (171 atoms): 473 to 707 s each on 16 vCPUs (AMD EPYC)."]}